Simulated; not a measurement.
{"formula": "Pr6RuBr10", "space_group": "P-1", "property": "band gap and magnetic moments under pressure", "method": {"name": "r²SCAN+rVV10, from cells of slightly less and more volume with the shape and atoms relaxed, at 0 K", "program": "our DFT code", "known_error": "In our tests of r²SCAN on nine mostly stiff crystals without moments, the gap's dE/d ln V was on average 1.0 eV from the measured one and its dE/dP 7 meV per GPa, though a soft crystal's error per GPa can be many times that, and those tests say nothing of a magnet's slopes; none of those tests used our PAW files with 4f in the core."}, "notes": ["With 4f held in the core, the band edges are those of the other electrons, and the real crystal may have a 4f level between them.", "The remaining notes are on the crystal's structure and ground state.", "Pr is calculated as trivalent, with its 4f electrons held in the core, so their moment and levels are left out. Its PAW file is pslibrary's, regenerated with an added f projector that was set by agreement with VASP.", "r²SCAN+rVV10 can choose the wrong magnetic order, or give one to a crystal that really has none."], "caution": "Some of these results are doubtful; see the notes after them.", "structure": {"cell": {"a": 7.627, "b": 9.436, "c": 9.352, "alpha": 110.23, "beta": 97.63, "gamma": 107.48}, "sites": [["Pr", "2i", 0.0188, 0.6935, 0.8986], ["Pr", "2i", 0.1234, 0.0423, 0.7508], ["Pr", "2i", 0.3873, 0.1553, 0.1992], ["Ru", "1a", 0, 0, 0], ["Br", "2i", 0.0976, 0.3706, 0.8267], ["Br", "2i", 0.1785, 0.7224, 0.6273], ["Br", "2i", 0.2715, 0.0783, 0.462], ["Br", "2i", 0.3831, 0.4813, 0.2856], ["Br", "2i", 0.4472, 0.8223, 0.082]], "relaxed_in": "r²SCAN+rVV10", "starting_structure": "a calculated one from the Materials Project"}, "values": {"gap_slope_with_pressure_meV_per_GPa": -49.7, "gap_slope_with_log_volume_eV": 0.87, "least_direct_gap_slope_with_log_volume_eV": 0.78, "log_moment_slope_with_log_volume": 0.2, "hydrostatic_bulk_modulus_GPa": 17.5}, "ground_state": {"method": "r²SCAN+rVV10", "program": "our DFT code", "energy_above_hull_meV_per_atom": 0, "band_gap_eV": 0.33, "magnetic_order_without_4f_moments": "antiferromagnetic"}, "notes_on_the_results": {"notes": ["With 1% less and more volume (steps of 0.01 in ln V), and the shape and atoms relaxed, in the same magnetic order, the pressure changes by +0.18 and −0.17 GPa, which is a bulk modulus of 17.5 GPa. Each 1% of volume changes a by 0.23%, b by 0.18% and c by 0.36%, and the angles too.", "The r²SCAN+rVV10 gap changes by −9 meV when squeezed and by +8 meV when stretched, so dE/d ln V is 0.87 eV and dE/dP is −49.7 meV per GPa.", "The least direct gap changes by −8 meV when squeezed and by +7 meV when stretched, so its dE/d ln V is 0.78 eV and its dE/dP is −44.7 meV per GPa.", "The integral of the spin density's size, which is 0.14 μB per atom, changes by −0.21% when squeezed and by +0.20% when stretched, so d ln m/d ln V is 0.20.", "A slope of under 1 eV in the volume is within the method's error, so even its sign is unsure.", "The remaining notes are on the crystal's structure and ground state.", "In r²SCAN+rVV10, a gap as narrow as this crystal's is often half the real one, or less."]}, "run_times": {"this_property": ["Our DFT code, r²SCAN+rVV10 relaxation in a fixed cell, 11 runs (34 atoms, 48 k-points, spin-polarised): from 74 s (1 step) to 4.0 min (6 steps) on 16 vCPUs (AMD EPYC), summing to 30 min.", "Our DFT code, r²SCAN+rVV10 single point with band energies, 3 runs (34 atoms, 48 k-points, spin-polarised): from 94 s to 2.0 min (both of those: bands at 35 k-points) on 16 vCPUs (AMD EPYC), summing to 5.4 min.", "Together these used 9.3 vCPU-hours."]}}